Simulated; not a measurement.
{"title": "The binding of Ti–H pairs in Mo", "host": {"structure": "body-centred cubic", "space_group": "Im-3m (229)", "sites_in_the_supercell": 108, "its_shortest_side_Å": 13.4}, "method": "Plane-wave PAW DFT in VASP 6.6.1, at 0 K and with no zero-point energy, in one periodic supercell of the ideal crystal. The learned potential PET-MAD proposed starts, and r²SCAN relaxed them. PBEsol and RPBE are single points on those structures, scaled to each one's own volume, and might themselves prefer others. All three share r²SCAN's corrections for a denser k-mesh and for elastic images. Relaxations were at a fixed lattice, at 420 eV on a 2×2×2 Γ-centred mesh. The pairs' began shaken, and any symmetry that they nearly ended with was then made exact. The guests' values are from final single points at 500 eV, on a 3×3×3 Γ-centred mesh, with Gaussian smearing of 0.2 eV extrapolated to none. The denser mesh is 5×5×5 Γ-centred, with r²SCAN's density held, so VASP warns of its stress and forces, which aren't used. The potential relaxed 38 placings of the pair, and r²SCAN 3 of those: the nearest few, and the potential's lowest. So a lower form, or a bound one further apart, can have been missed. Sites are compared without the correction for images, with a replaced atom going to the bulk. Alone, Ti was first relaxed without spin, and then given a starting moment in the final point. No lone moment over 0.15 μB lasted, and the pairs ran without spin. A run with spin began with a few cycles of PBEsol+U, which aren't meant to converge, so that its moments started full. No value has a U.", "definitions": "A binding energy is the total energy of the two lone guests' cells, less that of the pair's cell and the perfect one, so it's positive where they attract. It's corrected for each cell's elastic energy with its periodic images, by point dipoles in an anisotropic continuum, from r²SCAN's stresses and stiffness in all three methods. Each guest is on the site that r²SCAN found lowest for it alone, of those listed as tried, and may shift in a pair. Only the lowest place of each sort is given, and another, such as a second kind of void, can lie within 0.03 eV. The host lacks only the atoms that the guests replace. No further vacancy, antisite or third guest takes part, and nothing precipitates, though any of those may lie far lower. Spins are collinear, with no spin–orbit coupling. A relaxation volume is that by which the free crystal would swell, and a moment is that in the atom's own sphere. A guest's neighbours are the host's atoms up to 0.35 Å beyond its nearest. A lone guest's offset of under 0.1 Å from its site may only be left from a shaken start.", "lab_check": "Pairs of a substitutional and an interstitial guest missed our mark against measurements. For O with Ti, V and Ta in Nb, r²SCAN binds too weakly by 0.19, 0.14 and 0.24 eV (27, 25 and 80%), so its mean error is 37% of their mean binding, where the mark was 30%. The signs and the order are right. Those measurements (Lauf and Altstetter, Acta Metall. 27, 1979) rest on a model of trapping in alloys of a few per cent. No other host, and no interstitial but O, was checked.", "known_errors": "The cell's size is probably the largest error. Going from 108 to 256 atoms moved r²SCAN's binding energy of the closest pair by 0.004 eV (2%) for Al–Al in Cu and 0.005 (10%) for Cu–Cu in Al, but by 0.08 (48%) for Ti–O in Al, whose greatest fell by 0.06 (60%). So one of under about 0.1 eV may be the cell's, even where the methods agree. Relaxing at the coarser settings can leave 0.02 eV, which is 20% of a weak binding of 0.1 eV. In five cases, denser meshes moved r²SCAN's by up to 0.024 eV (at most 14% of a case's largest), and the other two methods', with the shared correction, by up to 0.04 (at most 42%). In two, a higher cutoff with harder datasets moved them by up to 0.008 eV (5%). Those tests moved a lone guest's relaxation volume by up to 1.3 Å³ (20%). A harder search with the same potential, from another seed, found no lower pair in 6 of 6 cases. All these tests were in Al or Cu, but for one of the self-consistent mesh in Mo. Halving the smearing moves a binding energy by 0.005 eV on average (5% of a weak one), and by up to 0.025. No second code has repeated these values.", "host's_volume_per_atom_Å³": {"r²SCAN": 15.7, "PBEsol": 15.36, "RPBE": 16.04}, "lone_guests_in_r²SCAN": {"Ti": {"site": "in place of Mo", "neighbours_Å": "8 Mo at 2.75", "off_its_site_Å": 0.0, "Bader_charge": 1.21, "moment_μB": 0.0, "relaxation_volume_Å³": -0.2, "principal_elastic_dipoles_eV": [-0.3, -0.3, -0.3]}, "H": {"site": "between the sites", "other_sites_tried_eV_above_it": {"off-centre in a vacancy of Mo": 2.04}, "neighbours_Å": "4 Mo at 1.84", "Bader_charge": -0.53, "relaxation_volume_Å³": 3.1, "principal_elastic_dipoles_eV": [4.8, 5.4, 5.4]}}, "pairs": [{"distance_Å": 1.83, "binding_energy_eV": {"r²SCAN": 0.245, "PBEsol": 0.224, "RPBE": 0.212}, "of_which_the_corrections_eV": {"for_images": -0.001, "to_the_densest_mesh": -0.006}, "r²SCAN": {"shared_neighbours": 2, "change_in_relaxation_volume_Å³": -0.2, "host's_largest_move_Å": 0.07, "Ti": {"neighbours_Å": "2 Mo at 2.70, 2 Mo at 2.73, 2 Mo at 2.77, 2 Mo at 2.84", "off_its_site_Å": 0.07, "Bader_charge": 1.22}, "H": {"neighbours_Å": "2 Mo at 1.83, 1 Mo at 1.84", "Bader_charge": -0.57}}}, {"distance_Å": 2.81, "binding_energy_eV": {"r²SCAN": 0.098, "PBEsol": 0.091, "RPBE": 0.087}, "of_which_the_corrections_eV": {"for_images": 0.0, "to_the_densest_mesh": -0.001}, "r²SCAN": {"shared_neighbours": 2, "change_in_relaxation_volume_Å³": 0.0, "host's_largest_move_Å": 0.08, "Ti": {"neighbours_Å": "2 Mo at 2.74, 4 Mo at 2.75, 2 Mo at 2.77", "off_its_site_Å": 0.01, "Bader_charge": 1.21}, "H": {"neighbours_Å": "2 Mo at 1.82, 1 Mo at 1.84, 1 Mo at 1.86", "Bader_charge": -0.54}}}, {"distance_Å": 3.61, "binding_energy_eV": {"r²SCAN": 0.034, "PBEsol": 0.03, "RPBE": 0.027}, "of_which_the_corrections_eV": {"for_images": 0.0, "to_the_densest_mesh": -0.001}, "r²SCAN": {"shared_neighbours": 1, "change_in_relaxation_volume_Å³": 0.0, "host's_largest_move_Å": 0.08, "Ti": {"neighbours_Å": "1 Mo at 2.73, 3 Mo at 2.74, 4 Mo at 2.75", "off_its_site_Å": 0.0, "Bader_charge": 1.21}, "H": {"neighbours_Å": "2 Mo at 1.83, 2 Mo at 1.84", "Bader_charge": -0.53}}}], "greatest_binding_energy_of_these_eV": {"r²SCAN": 0.245, "PBEsol": 0.224, "RPBE": 0.212}, "the_methods'_agreement": {"the_closest_form": "attracts in r²SCAN, PBEsol and RPBE", "each_method's_lowest_form": "attracts in r²SCAN, PBEsol and RPBE", "methods_that_prefer_another_form_than_r²SCAN's_by_over_0.02_eV": "none"}, "pairing_constant": {"about": "The number of pairs over the product of the lone guests' numbers, all three counted per host atom, in a dilute solution at equilibrium. It's summed over the listed forms that bind, each by its number of orientations, and has no vibrational or magnetic entropy, so it's good only to an order of magnitude at best. It's less sure where a lone guest rattles on its site, as F does in Cu, whose 24 orientations could as well count as one. The guests may not move fast enough to reach it.", "log10_at_100_°C": {"r²SCAN": 3.9, "PBEsol": 3.6, "RPBE": 3.5}, "log10_at_400_°C": {"r²SCAN": 2.5, "PBEsol": 2.3, "RPBE": 2.3}}, "atoms_near_r²SCAN's_lowest_pair_Å": "Ti 0.00 0.00 0.00; H 0.00 -1.63 0.83; Mo -1.63 -1.64 1.64; Mo 1.63 -1.64 1.64; Mo 0.00 -3.27 0.00; Mo -1.59 1.53 -1.56; Mo 1.59 1.53 -1.56; Mo 1.59 1.53 1.62; Mo -1.59 1.53 1.62; Mo 1.59 -1.65 -1.56; Mo -1.59 -1.65 -1.56; Mo 0.00 -0.05 3.20; Mo 0.00 -3.23 3.20; Mo 0.00 3.10 0.03; Mo 0.00 -0.06 -3.12; Mo 3.15 -0.06 0.03; Mo -3.15 -0.06 0.03", "run_times": ["a reference's energy against its size, by r²SCAN in VASP (1 atoms): 62 s on 32 vCPUs (AMD EPYC).", "a reference's energy against its size, by PBEsol in VASP (1 atoms): 46 s on 32 vCPUs (AMD EPYC).", "a reference's energy against its size, by RPBE in VASP (1 atoms): 48 s on 32 vCPUs (AMD EPYC).", "a relaxation by r²SCAN at the quick settings, in VASP, 9 runs (108 to 109 atoms): 2,053 to 9,616 s each on 32 vCPUs (AMD EPYC, Intel Xeon).", "the strained host, for its stiffness, by r²SCAN in VASP, 6 runs (1 atoms): 311 to 1,766 s each on 32 vCPUs (AMD EPYC).", "tests of the perfect cell for a distortion and a moment, by r²SCAN in VASP (108 atoms): 12,443 s on 32 vCPUs (AMD EPYC).", "a single point by r²SCAN at the final settings, and on a denser mesh with its density held, in VASP, 7 runs (108 to 109 atoms): 4,574 to 15,368 s each on 32 vCPUs (AMD EPYC, Intel Xeon).", "a search with the learned potential PET-MAD, 6 runs: 44 to 101 s each on 8 vCPUs (AMD EPYC, Intel Xeon).", "a single point by PBEsol at the final settings, in VASP, 6 runs (108 to 109 atoms): 753 to 2,792 s each on 32 vCPUs (AMD EPYC, Intel Xeon).", "a single point by RPBE at the final settings, in VASP, 6 runs (108 to 109 atoms): 889 to 3,156 s each on 32 vCPUs (AMD EPYC, Intel Xeon)."]}